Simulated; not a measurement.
{"formula": "SnPo", "space_group": "R3m", "property": "Mössbauer parameters", "of": {"nucleus": "119Sn"}, "method": {"name": "r²SCAN+rVV10", "program": "dft", "known_error": "These runs use's own PAW data, which differ from the ground state's."}, "notes": ["The parameters are for atoms at rest. Velocities are for the γ ray of 23.87 keV. The splitting has the sign of eQVzz, for the excited level's tabulated quadrupole moment Q of −132 mb (Stone, IAEA, INDC(NDS)-0833, 2021).", "The isomer shift is against CaSnO₃ or SnO₂, from the density at the nucleus by a straight line that is fitted to the measured shifts of 27 sites. How well it ranks similar crystals hasn't been tested.", "Spin–orbit coupling is left out, which can move the gradients at and beside Sn and Po. In our tests it moved some heavy elements' by next to nothing, and Bi's in Bi₂Se₃ by over half.", "The remaining notes are on the crystal's structure and ground state.", "Nearly all the compounds of Po from which the hull is built are copies of like elements' compounds, so a missing competing phase is likelier than usual.", "Without spin–orbit coupling, the gap in r²SCAN+rVV10 of a compound of Pb, Bi or Po can be far wider than the real one, as it is in PbTe and Bi₂Te₃.", "With spin–orbit coupling a gap in r²SCAN+rVV10 is usually too narrow, so it needn't be nearer the real one than the gap without."], "caution": "The crystal's structure or ground state is in some doubt; see the notes after the results.", "structure": {"cell": {"a": 4.559, "c": 11.433}, "sites": [["Sn", "3a", 0, 0, 0], ["Po", "3a", 0, 0, 0.4801]], "relaxed_in": "r²SCAN+rVV10", "starting_structure": "a guess, made by putting other elements into another crystal's structure, with its cell estimated from like compounds, by learned potentials and a fit to DFT's volumes"}, "values": {"sites": {"Sn": {"isomer_shift_mm_per_s": 3.33, "quadrupole_splitting_mm_per_s": 0.13, "Vzz_1e21_V_per_m2": -1.54, "asymmetry": 0, "Vzz_axis": "along c"}}}, "ground_state": {"method": "r²SCAN+rVV10", "program": "dft", "energy_above_hull_meV_per_atom": 0, "magnetic_order": "none"}, "notes_on_the_results": {"notes": ["By Löwdin's projections in the DFT code, Sn's valence shell holds 1.86 s and 2.10 p electrons, of which the p orbital along the axis of Vzz holds 0.72 electrons, and the two across it 0.69 each on average. These counts move charge from anions to cations, so they compare only between sites with like neighbours, and to about 0.03 electron. In our tests an imbalance of under 0.2 electron followed the gradient poorly. In a few test crystals an s electron was worth about +3.6 mm/s of shift, and a p electron −0.4.", "The remaining notes are on the crystal's structure and ground state.", "The crystal's strongest bonds, judged by their lengths, formed layers before its relaxation, and now form a three-dimensional network."]}, "run_times": {"this_property": ["r²SCAN+rVV10 single point with electric field gradients (2 atoms, 25×25×25 k-mesh): 56 s on 4 vCPUs (Intel Xeon).", "r²SCAN+rVV10 single point with electric field gradients on a coarser k-mesh as a check (2 atoms, 18×18×18 k-mesh): 22 s on 4 vCPUs (Intel Xeon).", "r²SCAN+rVV10 single point (2 atoms, 8×8×8 k-mesh): 10 s on 4 vCPUs (Intel Xeon).", "Together these used 5.9 vCPU-minutes."]}}